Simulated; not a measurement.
{"formula": "GdSeI", "space_group": "Pmmn", "property": "refractive index and optical absorption", "method": {"name": "r²SCAN+rVV10 by independent particles, moved to HSE06's gap, without excitons, local fields, phonons or spin–orbit coupling", "program": "dft", "known_error": "We have no test on magnets, and in our tests on 54 other crystals with direct gaps over 1.2 eV, it missed the refractive index measured below the gap by 3% on average."}, "notes": ["In a magnet one shift for all transitions is crude, and those within an ion's own shell, which colour many such crystals, are missing. Local fields would lower the index and the absorption most for light polarised perpendicular to its layers. In our tests on four layered semiconductors, that index less the one within the layers was 0.2 to 0.6 too high, so a large birefringence may be half the real one, and a small one many times too small or of the wrong sign. If p, d or f levels of I form a band edge, spin–orbit coupling mixes them, which can brighten a weak or forbidden transition, though not one that parity forbids. r²SCAN+rVV10 misplaces the f levels of Gd, so the transitions from or to them are unreliable.", "Spin–orbit coupling, which is left out, narrows the band gap by an estimated 0.19 eV, and may move the onsets by as much.", "The onsets share the error of HSE06's gap. In our tests on 150 semiconductors to which it gave 1 to 4 eV, HSE06 missed the measured gap by 0.3 eV on average, and was up to about 1 eV too narrow in ionic ones.", "The remaining notes are on the crystal's structure and ground state.", "The gap in r²SCAN+rVV10 is typically 20 to 30% too narrow, by our tests.", "With spin–orbit coupling a gap in r²SCAN+rVV10 is usually too narrow, so it needn't be nearer the real one than the gap without.", "r²SCAN+rVV10 can choose the wrong magnetic order, or give one to a crystal that really has none."], "caution": "Some of these results are doubtful; see the notes after them.", "values": {"refractive_index_at_long_wavelengths": 2.28, "electronic_permittivity": 5.2, "refractive_index_at_589_nm": 2.43, "refractive_index_at_589_nm_by_polarisation": {"along a": 2.46, "along b": 2.48, "along c": 2.33}, "birefringence_at_long_wavelengths": 0.102, "birefringence_at_589_nm": 0.147, "abbe_number": 11, "onset_of_direct_absorption_at_1_per_μm_eV": 3.29, "onset_above_band_gap_eV": 0.2, "onset_of_direct_absorption_at_10_per_μm_eV": 3.45, "direct_absorption_at_589_nm_per_μm": 0, "efficiency_of_an_ideal_solar_cell_0.5_μm_thick_by_direct_absorption_percent": 2.3}, "structure": {"origin_choice": 2, "cell": {"a": 4.282, "b": 5.677, "c": 8.869}, "sites": [["Gd", "2a", 0.25, 0.25, 0.1294], ["Se", "2b", 0.25, 0.75, 0.0891], ["I", "2b", 0.25, 0.75, 0.6245]], "relaxed_in": "r²SCAN+rVV10", "starting_structure": "a calculated one, made by putting other elements into a structure from the Materials Project or the Crystallography Open Database and relaxing it with the learned potential PET-OMat"}, "ground_state": {"method": "r²SCAN+rVV10", "program": "dft", "energy_above_hull_meV_per_atom": 7, "magnetic_order": "antiferromagnetic"}, "notes_on_the_results": {"notes": ["Every transition is moved up by 0.58 eV, which makes the least direct gap 3.11 eV, as in HSE06. The band gap in HSE06 is 3.08 eV, and without phonons nothing is absorbed between the two.", "The transition across r²SCAN+rVV10's least direct gap is weak: its Kane energy 2|p|²/m is 0.01 eV, as a mean over polarisations (0.00 along a, 0.00 along b and 0.03 along c). The first transition at that point whose mean Kane energy is 1 eV or more lies 0.62 eV higher.", "The polarisations' onsets lie close together: their spread, from where one reaches 1 per μm to where all do, is 0.04 eV.", "Up to 10 eV, the mean ε₂, smoothed by 0.1 eV, has peaks of 7.6 at 4.3 eV, 6.2 at 6.1 eV and 6.5 at 7.5 eV.", "Sunlight (AM1.5G) offers 1.4 mA/cm² above the band gap of 3.08 eV, of which a film 500 nm thick on a mirror, with no reflection at its front, absorbs 0.9. With only the radiative loss of a perfect absorber with that gap, a film's efficiency would be 2.3%.", "The order of its spins splits polarisations that the given structure makes alike, so the spread of the onsets is unsure, and the birefringence may owe something to that order."]}, "run_times": {"this_property": ["HSE06 single point with band energies (12 atoms, 3×3×3 k-mesh, bands at 11 k-points, spin-polarised): 65 s on 16 vCPUs (AMD EPYC).", "r²SCAN+rVV10 single point with independent-particle optics (12 atoms, 108 k-points, 224 bands, k·p interpolation between the k-points, spin-polarised): 4.2 min on 16 vCPUs (Intel Xeon).", "r²SCAN+rVV10 single point with independent-particle optics (12 atoms, 108 k-points, 1 k-point for the optics, 78 empty bands, spin-polarised): 43 s on 16 vCPUs (AMD EPYC).", "Together these used 97 vCPU-minutes."]}}